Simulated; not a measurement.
{"formula": "Cu3(P2O7)2", "space_group": "P-1", "property": "magnetic ordering temperature, exchange couplings and magnons", "method": {"name": "r²SCAN fit to collinear orders' energies, with a classical Monte Carlo", "program": "The DFT code and UppASD 6.0.2", "known_error": "Our tests had too few crystals with such spins to give its error."}, "notes": ["These values belong to the calculated collinear order, which may well not be the real one, and another order would have others.", "The couplings are from the energies of collinear orders, with the relaxed crystal held. 14 runs were made, in cells of up to 42 atoms. The k-meshes have 40 to 48 points.", "This fit gave KCuF₃ five times its measured temperature, so with spins on Cu its temperatures may be far too high.", "The model leaves out anisotropy, which can hold a collinear order against a small gain.", "The Curie–Weiss temperature is much rougher than an ordering temperature, and can have the wrong sign where couplings compete.", "A coupling's neighbours are the number of such pairs that an atom of its first site has, on average.", "With the same couplings, quantum spins S would have mean-field and Curie–Weiss temperatures (S + 1)/S times as large as these classical ones.", "An element's sites are numbered as they come in the structure.", "The remaining notes are on the crystal's structure and ground state.", "r²SCAN can choose the wrong magnetic order, or give one to a crystal that really has none."], "caution": "Some of these results are doubtful; see the notes after them.", "values": {"curie_temperature_K": null, "mean_field_temperature_K": null, "curie_weiss_temperature_K": -1.3, "model_keeps_the_order": false, "magnon_bandwidth_meV": null, "mean_spins_with_what_they_induce_μB": {"Cu1": 1.0}, "chief_couplings": [{"pair": "Cu1–Cu1", "distance_Å": 4.56, "neighbours": 2, "J_meV": -0.12}, {"pair": "Cu1–Cu1", "distance_Å": 7.16, "neighbours": 2, "J_meV": -0.05}, {"pair": "Cu1–Cu1", "distance_Å": 8.12, "neighbours": 2, "J_meV": 0.06}, {"pair": "Cu1–Cu1", "distance_Å": 8.33, "neighbours": 2, "J_meV": -0.02}, {"pair": "Cu1–Cu1", "distance_Å": 9.05, "neighbours": 2, "J_meV": -0.03}]}, "structure": {"cell": {"a": 4.564, "b": 7.156, "c": 8.121, "alpha": 72.32, "beta": 76.46, "gamma": 76.07}, "sites": [["Cu", "1a", 0, 0, 0], ["Cu", "2i", 0.0241, 0.735, 0.4556], ["P", "2i", 0.3558, 0.3427, 0.7814], ["P", "2i", 0.4059, 0.7686, 0.7029], ["O", "2i", 0.1941, 0.225, 0.9483], ["O", "2i", 0.2193, 0.3899, 0.6138], ["O", "2i", 0.2432, 0.2633, 0.3376], ["O", "2i", 0.2712, 0.8441, 0.5335], ["O", "2i", 0.32, 0.5573, 0.8133], ["O", "2i", 0.2991, 0.7484, 0.2475], ["O", "2i", 0.288, 0.912, 0.8147]], "relaxed_in": "r²SCAN", "starting_structure": "a calculated one from the Alexandria database"}, "ground_state": {"method": "r²SCAN", "program": "dft", "energy_above_hull_meV_per_atom": 53, "magnetic_order": "ferromagnetic", "kind_of_order_is_decided_in_this_method": false}, "notes_on_the_results": {"notes": ["They are fitted to E = −Σ J e·e over pairs of unit vectors, so a positive J favours parallel spins. There are 6 couplings, out to 9.0 Å, which take in those of longer bonds. Of the couplings, 1 is too small to tell from none, and taken as none. The fit misses the energies by 0.02 meV per spin, where those energies span 0.44 meV per spin. One of the orders lies 0.43 meV per spin below the calculated order.", "All of one atom's couplings add up to: Cu1 −0.33 meV.", "Cooled in UppASD, the model ends in another collinear order, 0.44 meV per spin below this order. In that state the Cu1–Cu1 pairs at 4.56 Å that are parallel in this order have a mean cosine of −1.00, and the Cu1–Cu1 pairs at 7.16 Å that are parallel in this order have a mean cosine of −1.00.", "In a classical Monte Carlo (UppASD) the cooled state orders at 1.6 K, against 2.1 K in mean field. Since that state isn't the collinear order that was calculated, neither of its temperatures is given as a value.", "The remaining notes are on the crystal's structure and ground state.", "The magnetic order is undecided, since the lowest states are too close to rank with confidence.", "Without a U, the gap in r²SCAN of a compound with moments on an open d shell can be several times too narrow."]}, "run_times": {"this_property": ["r²SCAN single point, 14 runs (42 atoms, spin-polarised): from 20 s (40 k-points) to 36 s (48 k-points) on 16 vCPUs (AMD EPYC), summing to 6.9 min.", "UppASD, classical Heisenberg Monte Carlo temperature scan with the model's ground state (1 spin and 5 couplings per cell, supercells of some thousands of spins): 37 s on 16 vCPUs (AMD EPYC).", "Together these used 2.0 vCPU-hours."]}}